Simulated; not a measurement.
{"formula": "C24H26Cl14N4Si", "space_group": "C2/m", "property": "orbital make-up of the electronic states", "method": {"name": "r²SCAN+rVV10, with Löwdin's projections of the states", "program": "our DFT code", "known_error": "In our tests on 61 crystals, our DFT code and VASP agreed within 0.05 eV on a centre and 1 point on a share nine times in ten, but another choice of orbitals often changes a share by 10 to 60% of itself, and typically moves a centre by 0.1 eV, or by 0.3 for an early metal's d and 0.7 for a metal's p."}, "notes": ["Our DFT code projects the states on free atoms' orbitals, made orthogonal by Löwdin's method, and our own script averages over energy, so counts and shares are approximate.", "A shell's centre is the mean energy of the middle 80% of its filled states, over all its element's atoms, and its marks are the means around their 10% and 90% points. Its count includes its share of the bonds, so a formally empty shell has one too.", "Energies are from the valence-band top, and states are counted down to −12 eV. A shell may have gaps between its marks, so its centre is a mean and needn't be a level. Weight in a distant band can pull a mark far out, and the centre too.", "The shares of the highest filled and the lowest empty state are means over any states that are degenerate with them. Those within 0.3 eV can differ, since a flatter band nearby can outweigh that state.", "The rest of the states lies in shells that aren't named, such as most elements' outer s, or in no orbital, as between the atoms.", "The remaining notes are on the crystal's structure and ground state.", "In a crystal of molecules, the gap in r²SCAN+rVV10 was typically 35 to 45% narrower than by G₀W₀ in our tests."], "caution": "Some of these results are doubtful; see the notes after them.", "structure": {"cell": {"a": 10.425, "b": 14.852, "c": 12.056, "beta": 100.97}, "sites": [["N", "4g", 0, 0.1326, 0], ["N", "4i", 0.1321, 0, 0.1411], ["H", "4g", 0, 0.3917, 0], ["H", "4i", -0.0102, 0, 0.2391], ["H", "4i", 0.1047, 0, 0.9331], ["H", "4i", 0.151, 0, 0.4219], ["H", "4i", 0.2843, 0, 0.0527], ["H", "4i", 0.3889, 0, 0.4154], ["H", "4i", 0.4574, 0, 0.2263], ["H", "8j", 0.15, 0.3051, 0.8997], ["H", "8j", 0.1461, 0.1372, 0.906], ["H", "8j", 0.1878, 0.3813, 0.2554], ["Si", "2a", 0, 0, 0], ["C", "4g", 0, 0.3188, 0], ["C", "4i", 0.0944, 0, 0.2417], ["C", "4i", 0.1843, 0, 0.3421], ["C", "4i", 0.2602, 0, 0.1367], ["C", "4i", 0.3166, 0, 0.338], ["C", "4i", 0.3553, 0, 0.234], ["C", "8j", 0.082, 0.1781, 0.9467], ["C", "8j", 0.0838, 0.2711, 0.9448], ["C", "8j", 0.2203, 0.3338, 0.3244], ["Cl", "4i", 0.3373, 0, 0.859], ["Cl", "8j", 0.1129, 0.1437, 0.6207], ["Cl", "8j", 0.124, 0.3504, 0.4289], ["Cl", "8j", 0.2009, 0.2221, 0.2715]], "relaxed_in": "r²SCAN+rVV10", "starting_structure": "a measured one from the Crystallography Open Database"}, "values": {"filled_shells": {"N 2p": {"electrons_per_atom": 3.6, "centre_eV": -5.61, "lower_mark_eV": -10.9, "upper_mark_eV": -2.0}, "H 1s": {"electrons_per_atom": 0.7, "centre_eV": -5.77, "lower_mark_eV": -10.4, "upper_mark_eV": -2.3}, "Si 3p": {"electrons_per_atom": 1.9, "centre_eV": -4.18, "lower_mark_eV": -8.2, "upper_mark_eV": -2.8}, "C 2p": {"electrons_per_atom": 2.8, "centre_eV": -5.31, "lower_mark_eV": -9.8, "upper_mark_eV": -1.7}, "Cl 3p": {"electrons_per_atom": 5.2, "centre_eV": -2.61, "lower_mark_eV": -6.3, "upper_mark_eV": -0.4}}, "shares_within_0.3_eV_of_the_valence_band_top_percent": {"Cl 3p": 89, "C 2p": 5, "H 1s": 1, "N 2p": 1, "the rest": 3}, "shares_within_0.3_eV_of_the_conduction_band_bottom_percent": {"C 2p": 71, "N 2p": 21, "Cl 3p": 2, "the rest": 6}, "shares_of_the_highest_filled_state_percent": {"Cl 3p": 81, "H 1s": 6, "N 2p": 5, "C 2p": 3, "the rest": 5}, "shares_of_the_lowest_empty_state_percent": {"C 2p": 70, "N 2p": 21, "Cl 3p": 2, "the rest": 6}}, "ground_state": {"method": "r²SCAN+rVV10", "program": "our DFT code", "energy_above_hull_meV_per_atom": 312, "magnetic_order": "none"}, "notes_on_the_results": {"notes": ["What a shell has below the lowest energy that is counted, as in the 2s bands of N, O and F, is left out, so its count can be short. That limit may run through a band here, so the marks and centres of N 2p and H 1s may depend on it."]}, "run_times": {"this_property": ["Our DFT code, r²SCAN+rVV10 single point with density of states (69 atoms, 3×3×3 k-mesh, 245-point k-mesh for the density of states): 90 s on 16 vCPUs (AMD EPYC)."]}}